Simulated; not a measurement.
{"formula": "Ga2O3", "crystal": "β-Ga2O3", "space_group": "C2/m", "property": "how much a point defect lowers the lattice thermal conductivity", "of": {"defect": "a vacancy on O's site", "site": "4i (0.1733, 0, 0.0629)", "charge": 0, "unpaired_electrons": 0, "masses_amu": {"O": 16.0}, "1e20_per_cm3_as_percent_of_the_atoms": 0.11}, "series": ["Defects on O's site in β-Ga2O3, at a charge of 0, as scatterers of heat", "A vacancy on O's site in β-Ga2O3, at 4i (0.1733, 0, 0.0629), at each charge, as a scatterer of heat", "A vacancy on O's site in different crystals, at a charge of 0, as a scatterer of heat"], "method": {"programs": "VASP 6.6.1 for the forces, phono3py 4.13 for three-phonon scattering and the Boltzmann equation, FourPhonon 1.3 for four-phonon scattering, and our own scripts for the sum over the three lowest branches, isotope scattering (by Tamura's formula), relaxations, force constants and T-matrix", "steps": ["The defect was relaxed in r²SCAN from only 3 starting structures, which ended within 0.01 eV of each other, and the lowest was kept, so a lower structure may have been missed. Its charge and spin were chosen to give a closed shell, and we haven't checked that this charge is the stable one at any Fermi level.", "It was relaxed in r²SCAN in supercells of 90 and 160 sites, and from r²SCAN's structure in HSE06 and in PBEsol in 90, each at that method's own lattice constants. Its distances and stretching constants are given for the large supercell in r²SCAN, and for the small one in the other two.", "In each of those, force constants were calculated for the first neighbours of the vacant site, and for any far-moved or spin-bearing atoms and their neighbours, by moves of ±0.02 Å, with symmetry used for equivalent atoms. In r²SCAN's small supercell that was done for the nearest 16 atoms, out to about the second neighbours, and every method takes the outer ones' part from there. HSE06 and PBEsol take the change from the small supercell to the large one from r²SCAN. Further out, to about 9 Å, the change in the force constants comes from the defect's strain and the pure crystal's third-order constants.", "Each phonon's rate of scattering is the T-matrix's, which holds to all orders for one defect in an endless crystal (after Mingo and others, 2010). It's averaged over the defect's orientations, multiplied by the concentration, and added to the phonon's other rates. A rate that is given for a frequency is a weighted mean over the phonons within about 12% of it, each scaled to it as the fourth power (or within about 20% and as the square, for the pure crystal's). So near a sharp resonance it can be far from the rate at that very frequency. Mass and bonds interfere, so their separate parts don't add up to the whole. A resonance here is a frequency at which one scattering channel's phase shift rises through an odd multiple of π/2, where that channel scatters as strongly as it can. It may be sharp or very broad, and is counted only if the shift goes on by at least 0.1π before it falls back. The shifts are found with the crystal's spectrum smoothed over about 0.2% of its highest frequency, so a resonance that needs a sharper feature of that spectrum, such as a flat band's edge, isn't counted. In 200 tests on coarser grids of frequencies and wavevectors, 96% gave the same result within 3%. In the others the lowest resonance moved by up to 60%, or was found on only one grid.", "The pure crystal was relaxed in each method, at 0 K and with no thermal expansion. HSE06's was relaxed in r²SCAN with the hybrid's change in the forces and stress added, as found in a supercell of 90 atoms.", "Its harmonic force constants come from moving each atom by ±0.02 Å, in r²SCAN in a supercell of 160 atoms. HSE06's and PBEsol's are those, plus the method's own difference from r²SCAN in 90 atoms. Each supercell has one k-point, away from Γ, and a cutoff of 420 eV. The dipoles' long-range part has VASP's Born charges in PBEsol, and the electronic permittivity in r²SCAN from our DFT code. It's multiplied by 1.05 in HSE06 and 0.91 in PBEsol, as fitted to their distant force constants.", "Its third- and fourth-order constants were fitted to the forces in small, randomly shaken supercells, in r²SCAN and in PBEsol. HSE06 has no fit of its own. It takes r²SCAN's, with the third order multiplied by 0.99, the ratio of the two methods' cubic forces in one shaken supercell.", "The conductivity is the lattice's alone, with three-phonon, four-phonon and natural isotope scattering, and is a mean over directions unless one is named. Relaxation times were summed over a mesh of 2,990 wavevectors, except in the three lowest branches, which our own script summed over 6,000 distinct ones that crowd towards Γ. There the three- and four-phonon rates are interpolated, with the three-phonon ones near Γ calculated on meshes two and four times as fine. For longer waves than were calculated, both are taken to fall as the square of the frequency. What the full solution of the Boltzmann equation adds to the relaxation times' result was taken from a mesh of 126 wavevectors, and the tunnelling between branches was added."], "known_error": "This method missed our pass mark against measurements at 300 K. For 11 impurities that give few free carriers, r²SCAN's added thermal resistivity is typically off by a factor of 1.6, either way, where the mark was 1.5. The worst three are off by 2.5 to 3, and the conductivity itself typically by 22%. Of 21 pairs of their samples that differ clearly, 15 are in the right order. A twelfth impurity gave no result. No oxide is in that check. The change in the force constants is cut off beyond the nearest atoms, in every method alike. Against r²SCAN's own forces for a frozen sound wave, on ten dopants, that put the bonds' part of the scattering off by about 10% in the middle of the acoustic band, and by a typical factor of 1.5 (2.7 at worst) at the lowest frequencies tested, either way. Against published calculations of 12 defects, r²SCAN's added resistivity is within 40% for nine. For three shallow dopants it's about two to four times smaller than theirs, which we haven't explained."}, "results": {"r²SCAN": {"mean_conductivity_at_300_K_W_per_m_K": {"pure": 19.0, "1e17 per cm³": 19.0, "1e18 per cm³": 19.0, "1e19 per cm³": 18.5, "1e20 per cm³": 15.6, "1e21 per cm³": 9.13}, "defects_per_cm3_that_lower_it_by": {"a tenth": 4.4e+19, "half": 8.7e+20}, "with_1e20_defects_per_cm3": {"fall_at_300_K_percent": 18, "added_thermal_resistivity_at_300_K_m_K_per_kW": 12, "other_conductivities_W_per_m_K": {"along a, at 300 K": {"pure": 14.1, "with_defects": 11.5}, "along b, at 300 K": {"pure": 24.5, "with_defects": 19.6}, "across a and b, at 300 K": {"pure": 18.6, "with_defects": 15.6}, "at 200 K": {"pure": 32.5, "with_defects": 23.8}, "at 400 K": {"pure": 13.6, "with_defects": 11.7}, "at 600 K": {"pure": 8.71, "with_defects": 7.92}, "with boundaries that limit free paths to 20 nm, at 300 K": {"pure": 6.17, "with_defects": 5.38}, "with boundaries that limit free paths to 100 nm, at 300 K": {"pure": 10.2, "with_defects": 8.26}, "with boundaries that limit free paths to 1000 nm, at 300 K": {"pure": 15.0, "with_defects": 11.9}}, "below_which_half_of_the_heat_is_carried_by_relaxation_times_at_300_K": {"frequency_THz": {"pure": 2.3}, "free_path_nm": {"pure": 79}}, "mean_scattering_rates_of_phonons_at_300_K_per_ns": {"1 THz": {"by_the_defects": 0.67, "in_the_pure_crystal": 16}, "1.5 THz": {"by_the_defects": 5.8, "in_the_pure_crystal": 36}, "2 THz": {"by_the_defects": 60, "in_the_pure_crystal": 63}, "3 THz": {"by_the_defects": 99, "in_the_pure_crystal": 130}, "4 THz": {"by_the_defects": 67, "in_the_pure_crystal": 210}, "6 THz": {"by_the_defects": 50, "in_the_pure_crystal": 320}}}, "lowest_resonance": {"frequency_THz": 2.3}, "the_neighbours_of_the_empty_site": [{"to": "1 Ga", "distance_Å": 1.54}, {"to": "1 Ga", "distance_Å": 1.98}, {"to": "2 Ga", "distance_Å": 2.17}], "O's_neighbours_in_the_pure_crystal": [{"to": "1 Ga", "distance_Å": 1.87, "stretching_constant_eV_per_Å2": 10.5}, {"to": "1 Ga", "distance_Å": 2.01, "stretching_constant_eV_per_Å2": 3.3}, {"to": "2 Ga", "distance_Å": 2.08, "stretching_constant_eV_per_Å2": 1.2}]}, "HSE06": {"mean_conductivity_at_300_K_W_per_m_K": {"pure": 16.4, "1e17 per cm³": 16.4, "1e18 per cm³": 16.4, "1e19 per cm³": 16.1, "1e20 per cm³": 13.9, "1e21 per cm³": 8.48}, "defects_per_cm3_that_lower_it_by": {"a tenth": 5.6e+19, "half": "over 1e21"}, "with_1e20_defects_per_cm3": {"fall_at_300_K_percent": 15, "added_thermal_resistivity_at_300_K_m_K_per_kW": 11, "other_conductivities_W_per_m_K": {"along a, at 300 K": {"pure": 12.1, "with_defects": 10.2}, "along b, at 300 K": {"pure": 20.9, "with_defects": 17.5}, "across a and b, at 300 K": {"pure": 16.3, "with_defects": 14.0}, "at 200 K": {"pure": 27.7, "with_defects": 21.3}, "at 400 K": {"pure": 11.8, "with_defects": 10.4}, "at 600 K": {"pure": 7.61, "with_defects": 7.06}, "with boundaries that limit free paths to 20 nm, at 300 K": {"pure": 5.65, "with_defects": 5.03}, "with boundaries that limit free paths to 100 nm, at 300 K": {"pure": 9.04, "with_defects": 7.6}, "with boundaries that limit free paths to 1000 nm, at 300 K": {"pure": 13.1, "with_defects": 10.8}}, "below_which_half_of_the_heat_is_carried_by_relaxation_times_at_300_K": {"frequency_THz": {"pure": 2.2}, "free_path_nm": {"pure": 74}}, "mean_scattering_rates_of_phonons_at_300_K_per_ns": {"1 THz": {"by_the_defects": 0.74, "in_the_pure_crystal": 21}, "1.5 THz": {"by_the_defects": 5.9, "in_the_pure_crystal": 47}, "2 THz": {"by_the_defects": 56, "in_the_pure_crystal": 82}, "3 THz": {"by_the_defects": 94, "in_the_pure_crystal": 160}, "4 THz": {"by_the_defects": 67, "in_the_pure_crystal": 280}, "6 THz": {"by_the_defects": 52, "in_the_pure_crystal": 380}}}, "lowest_resonance": {"frequency_THz": 2.3}, "the_neighbours_of_the_empty_site": [{"to": "1 Ga", "distance_Å": 1.55}, {"to": "1 Ga", "distance_Å": 1.99}, {"to": "2 Ga", "distance_Å": 2.16}], "O's_neighbours_in_the_pure_crystal": [{"to": "1 Ga", "distance_Å": 1.87, "stretching_constant_eV_per_Å2": 9.9}, {"to": "1 Ga", "distance_Å": 2.01, "stretching_constant_eV_per_Å2": 3.1}, {"to": "2 Ga", "distance_Å": 2.08, "stretching_constant_eV_per_Å2": 0.8}]}, "PBEsol": {"mean_conductivity_at_300_K_W_per_m_K": {"pure": 17.2, "1e17 per cm³": 17.2, "1e18 per cm³": 17.2, "1e19 per cm³": 16.7, "1e20 per cm³": 14.2, "1e21 per cm³": 8.34}, "defects_per_cm3_that_lower_it_by": {"a tenth": 4.6e+19, "half": 9e+20}, "with_1e20_defects_per_cm3": {"fall_at_300_K_percent": 18, "added_thermal_resistivity_at_300_K_m_K_per_kW": 12, "other_conductivities_W_per_m_K": {"along a, at 300 K": {"pure": 12.5, "with_defects": 10.3}, "along b, at 300 K": {"pure": 22.4, "with_defects": 18.1}, "across a and b, at 300 K": {"pure": 16.8, "with_defects": 14.2}, "at 200 K": {"pure": 29.1, "with_defects": 21.5}, "at 400 K": {"pure": 12.3, "with_defects": 10.7}, "at 600 K": {"pure": 7.93, "with_defects": 7.24}, "with boundaries that limit free paths to 20 nm, at 300 K": {"pure": 5.83, "with_defects": 5.1}, "with boundaries that limit free paths to 100 nm, at 300 K": {"pure": 9.48, "with_defects": 7.74}, "with boundaries that limit free paths to 1000 nm, at 300 K": {"pure": 13.8, "with_defects": 11.0}}, "below_which_half_of_the_heat_is_carried_by_relaxation_times_at_300_K": {"frequency_THz": {"pure": 2.2}, "free_path_nm": {"pure": 72}}, "mean_scattering_rates_of_phonons_at_300_K_per_ns": {"1 THz": {"by_the_defects": 0.86, "in_the_pure_crystal": 18}, "1.5 THz": {"by_the_defects": 8.1, "in_the_pure_crystal": 40}, "2 THz": {"by_the_defects": 77, "in_the_pure_crystal": 70}, "3 THz": {"by_the_defects": 91, "in_the_pure_crystal": 140}, "4 THz": {"by_the_defects": 64, "in_the_pure_crystal": 230}, "6 THz": {"by_the_defects": 44, "in_the_pure_crystal": 350}}}, "lowest_resonance": {"frequency_THz": 2.4}, "the_neighbours_of_the_empty_site": [{"to": "1 Ga", "distance_Å": 1.55}, {"to": "1 Ga", "distance_Å": 2.0}, {"to": "2 Ga", "distance_Å": 2.16}], "O's_neighbours_in_the_pure_crystal": [{"to": "1 Ga", "distance_Å": 1.87, "stretching_constant_eV_per_Å2": 9.6}, {"to": "1 Ga", "distance_Å": 2.02, "stretching_constant_eV_per_Å2": 3.2}, {"to": "2 Ga", "distance_Å": 2.08, "stretching_constant_eV_per_Å2": 1.2}]}}, "agreement": "At 300 K, 1e20 of these defects per cm³ lower the mean conductivity by 18% in r²SCAN, 15% in HSE06 and 18% in PBEsol. So the methods agree closely on the added resistivity, whose largest value is 1.13 times the smallest. The lowest resonance is at 2.3 THz in r²SCAN, 2.3 THz in HSE06 and 2.4 THz in PBEsol.", "structure": {"host": {"cell_in_Å": {"r²SCAN": {"a": 12.276, "b": 3.047, "c": 5.822, "β": 103.8}, "HSE06": {"a": 12.285, "b": 3.042, "c": 5.807, "β": 103.736}, "PBEsol": {"a": 12.273, "b": 3.049, "c": 5.811, "β": 103.733}}, "sites_in_r²SCAN": [["Ga", "4i", 0.0907, 0.0, 0.295], ["Ga", "4i", 0.3412, 0.0, 0.1853], ["O", "4i", 0.1647, 0.0, 0.6094], ["O", "4i", 0.1733, 0.0, 0.0629], ["O", "4i", 0.4963, 0.0, 0.7561]], "starting_structure": "a measured one from the Crystallography Open Database"}, "nearby_atoms_in_r²SCAN_in_Å_from_the_empty_site_with_x_along_a_and_y_in_the_plane_of_a_and_b": [["Ga", -1.05, 0.0, 1.13], ["Ga", 1.84, 0.0, 0.73], ["Ga", 0.17, -1.6, -1.45], ["Ga", 0.17, 1.6, -1.45], ["O", 0.47, 0.0, -2.5], ["O", 2.0, -1.49, -0.71], ["O", 2.0, 1.49, -0.71], ["O", 1.54, -1.55, 1.87], ["O", 1.54, 1.55, 1.87], ["O", -1.74, -1.53, -1.73], ["O", -1.74, 1.53, -1.73], ["O", -2.3, -1.47, 1.02], ["O", -2.29, 1.47, 1.01], ["O", 0.0, 3.05, -0.01], ["O", 0.0, -3.05, -0.01], ["O", -0.86, 0.0, 3.05], ["Ga", -2.73, 0.0, -2.02]]}, "notes": {"on all the methods": ["These values are for this defect alone, spread at random, with no clusters or precipitates. The higher concentrations may be far more than the crystal can dissolve.", "Spin–orbit coupling is left out.", "In r²SCAN, the added resistivity at 1e20 per cm³ changes by 3.4% without the finest mesh of wavevectors, by relaxation times, and by 2.3% if the second neighbours' own force constants come from the strain alone.", "One of the pure crystal's shear moduli can be found from its long waves in two ways, which elasticity requires to agree. As speeds of sound, they differ by 8% in r²SCAN, probably from errors in the supercell's most distant force constants. ", "The pure crystal's own force constants and scattering rates were calculated once beforehand, in 1,291 core-hours, which the runs below leave out."]}, "run_times": ["r²SCAN relaxation in VASP, 4 runs (89 atoms): 1,032 to 1,568 s each on 16 vCPUs (AMD EPYC, Intel Xeon).", "r²SCAN force constants in VASP, 5 runs (89 atoms): 1,548 to 2,688 s each on 16 vCPUs (AMD EPYC, Intel Xeon).", "the change in the force constants, and the supercell's stability, 4 runs: 1 to 3 s each on 4 vCPUs (AMD EPYC, Intel Xeon).", "r²SCAN relaxation in VASP, 2 runs (159 atoms): 737 to 1,709 s each on 32 vCPUs (AMD EPYC).", "r²SCAN force constants in VASP, 3 runs (159 atoms): 2,533 to 4,397 s each on 32 vCPUs (AMD EPYC).", "the T-matrix, and the Boltzmann equation in phono3py, 3 runs: 108 to 151 s each on 16 vCPUs (AMD EPYC, Intel Xeon).", "the scattering's phase shifts, for any resonances, 3 runs: 72 to 92 s each on 16 vCPUs (AMD EPYC, Intel Xeon).", "HSE06 relaxation in VASP (89 atoms): 1,446 s on 32 vCPUs (AMD EPYC).", "HSE06 force constants in VASP, 3 runs (89 atoms): 2,456 to 2,615 s each on 32 vCPUs (AMD EPYC, Intel Xeon).", "PBEsol relaxation in VASP (89 atoms): 231 s on 16 vCPUs (Intel Xeon).", "PBEsol force constants in VASP (89 atoms): 1,650 s on 16 vCPUs (Intel Xeon)."]}